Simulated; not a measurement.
{"material": "amorphous Si₈₉Zn₁₁ oxide", "family": "silicate glasses and oxynitrides", "design": {"base": "Si", "second": "Zn", "second_percent": 11, "third": null, "third_percent": 0, "fourth": null, "fourth_percent": 0, "nitrogen": 0}, "nominal_atomic_percent": {"O": 65.4, "Si": 30.8, "Zn": 3.81}, "method": "One cell of this glass, which learned potentials quenched from the melt and DFT then relaxed. One cell's values scatter about the glass's. Springs kept the hot anions from pairing. So fast a quench leaves more disorder than a real glass has, and the composition may really crystallise or unmix. VASP then calculated the cells in r²SCAN+rVV10 at one k-point, without spin. A cell counts as relaxed if no force is over 0.15 eV/Å. A learned potential proposes how the ions follow a strain or a field, and directions in which it slides are pinned. That can leave one cell's modulus a fifth too high. The moduli are Voigt's averages, an upper bound. Neighbours are counted within 1.32 times the cation's usual distance to its three nearest anions, and their means are over the cations. The mean bond length averages each kind of bond's median. The formation energy is from the elements' crystals and molecules, whose runs had their own cutoff and k-meshes, with no correction. The electrons' responses are plain r²SCAN's. The spectrum is of independent electrons on a finer mesh, with the empty bands raised by HSE06's shift. Tauc's line is fitted where α is 30,000 to 200,000 per cm, and no gap is given where it ends well below the cells' lowest transitions. The index is at 633 nm, from ε∞ in a finite field, with that spectrum's dispersion.", "check_against_measurements": {"summary": "Against measurements on dense films and bulk glasses of oxides and oxynitrides, this method's mean error, and its root-mean-square error in a change, were: density 1% low and 5% (45 cases); Young's modulus 18% low and 21% (29 cases); index 1% high and 3% (34 cases); dielectric constant κ 3% low and 37% (76 cases); Tauc gap 13% low and 23% (31 cases, and 1 with no value). Over amorphous materials of all sorts, they were 1% high and 2% for 50 bond lengths, and 1% high and 13% for 53 coordination numbers. No formation energy or thermal conductivity was compared.", "properties": {"density": {"bar": "met", "least_change_taken_as_resolved": "12%"}, "Young's modulus": {"bar": "missed, with an error in a change of 21% (23% among films), against a bar of 11% and 64% for predicting no change", "least_change_taken_as_resolved": "26%"}, "refractive index": {"bar": "missed, with an error in a change of 4.1% among films, against a bar of 3.5% and 19% for predicting no change", "least_change_taken_as_resolved": "7%"}, "dielectric constant κ": {"bar": "missed, with an error in a change of 37% (45% among films), against a bar of 15% and 90% for predicting no change", "least_change_taken_as_resolved": "57%"}, "Tauc gap": {"bar": "missed, with an error in a change of 23%, against a bar of 9% and 39% for predicting no change", "least_change_taken_as_resolved": "26%"}, "mean bond length": {"bar": "missed, with an error in a change of 2.7% among films, against a bar of 2% and 22% for predicting no change", "least_change_taken_as_resolved": "4%"}, "mean coordination number": {"bar": "missed, with an error in a change of 13% (15% among films), against a bar of 10% and 69% for predicting no change", "least_change_taken_as_resolved": "17%"}}}, "atoms_in_the_cell": {"O": 66, "Si": 31, "Zn": 4}, "density_g_per_cm3": 2.346, "youngs_modulus_gpa": 54.585, "mean_coordination": 3.886, "mean_bond_length_angstrom": 1.642, "formation_energy_ev_per_atom": -2.807, "bulk_modulus_gpa": 31.277, "shear_modulus_gpa": 22.572, "failures": [], "structure_from_the_learned_potential": {"cubic_cell_side_angstrom": 11.612, "positions_angstrom": {"O": [[5.275, 6.022, 7.828], [2.852, 1.374, 2.523], [6.111, 5.806, 0.505], [2.037, 0.389, 8.932], [3.874, 5.415, 1.745], [10.973, 4.977, 1.326], [8.488, 11.095, 10.077], [9.697, 9.563, 1.639], [7.989, 6.381, 7.953], [3.495, 8.566, 2.974], [4.02, 8.099, 5.436], [2.985, 6.09, 4.241], [8.212, 9.418, 3.636], [4.095, 7.483, 9.62], [5.796, 9.982, 5.122], [6.517, 7.962, 10.618], [6.656, 0.659, 8.604], [9.653, 4.708, 6.654], [5.963, 3.764, 2.177], [11.345, 2.615, 6.215], [10.33, 2.405, 2.024], [4.322, 1.936, 8.534], [10.718, 7.025, 2.922], [5.871, 9.953, 2.298], [10.683, 6.271, 8.512], [7.001, 0.727, 5.071], [10.923, 9.643, 3.987], [2.075, 4.533, 0.073], [9.803, 7.333, 6.272], [1.453, 8.308, 4.319], [6.224, 2.533, 6.735], [2.528, 6.483, 7.714], [6.36, 0.739, 11.288], [9.579, 0.104, 3.252], [6.135, 8.465, 8.243], [6.064, 7.843, 3.69], [2.015, 2.675, 7.531], [7.396, 3.288, 4.341], [3.614, 10.639, 1.316], [4.773, 8.132, 0.842], [8.524, 4.217, 1.926], [2.031, 1.634, 5.091], [3.549, 4.888, 9.477], [10.686, 1.003, 10.22], [1.395, 6.552, 1.577], [4.756, 9.992, 10.012], [7.78, 1.765, 2.272], [8.802, 2.25, 6.345], [10.23, 2.994, 8.556], [6.591, 7.468, 6.031], [2.495, 2.573, 10.156], [9.998, 3.435, 11.231], [1.274, 0.193, 0.76], [4.491, 0.682, 4.295], [4.564, 3.665, 11.558], [9.352, 0.367, 0.702], [8.242, 2.071, 10.029], [4.97, 0.195, 6.745], [0.626, 9.178, 1.719], [1.612, 4.222, 5.443], [3.726, 3.338, 4.168], [1.729, 10.788, 3.256], [10.881, 7.506, 0.349], [1.776, 4.297, 2.777], [7.369, 7.926, 1.489], [10.853, 10.09, 11.056]], "Si": [[5.157, 4.644, 1.097], [0.812, 9.45, 3.324], [9.834, 11.364, 10.916], [2.981, 7.706, 4.258], [6.972, 8.814, 2.776], [6.545, 7.033, 7.584], [2.301, 11.579, 1.933], [5.602, 8.373, 5.165], [6.208, 7.412, 0.463], [3.206, 3.918, 10.696], [11.367, 6.514, 1.575], [5.553, 1.369, 7.686], [3.295, 1.75, 4.047], [9.27, 1.17, 2.079], [9.999, 3.158, 6.947], [7.368, 2.237, 5.6], [7.407, 3.287, 2.703], [9.529, 6.197, 7.377], [9.938, 3.775, 1.211], [5.573, 11.567, 5.273], [2.273, 5.201, 1.521], [2.574, 4.519, 4.176], [9.597, 10.11, 3.152], [2.714, 1.813, 8.711], [9.801, 2.428, 9.992], [10.937, 9.073, 0.734], [5.324, 8.571, 9.649], [7.354, 0.707, 10.05], [1.334, 2.74, 6.078], [3.842, 6.232, 8.614], [4.415, 9.297, 1.894]], "Zn": [[4.981, 11.183, 11.37], [10.334, 7.223, 4.618], [1.247, 0.408, 10.574], [0.803, 6.358, 8.117]]}}, "structure_relaxed_by_dft": {"cubic_cell_side_angstrom": 11.57, "positions_angstrom": {"O": [[5.274, 5.988, 7.801], [2.842, 1.391, 2.487], [6.083, 5.772, 0.454], [2.017, 0.35, 8.893], [3.862, 5.399, 1.728], [10.958, 4.956, 1.339], [8.442, 11.044, 10.042], [9.662, 9.537, 1.64], [7.978, 6.371, 7.954], [3.482, 8.548, 2.97], [4.017, 8.074, 5.44], [3.002, 6.072, 4.222], [8.182, 9.355, 3.637], [4.078, 7.445, 9.584], [5.792, 9.941, 5.096], [6.502, 7.952, 10.558], [6.618, 0.649, 8.566], [9.618, 4.708, 6.622], [5.938, 3.756, 2.165], [11.295, 2.614, 6.159], [10.307, 2.395, 2.042], [4.288, 1.924, 8.521], [10.668, 7.014, 2.921], [5.858, 9.912, 2.279], [10.665, 6.212, 8.516], [6.975, 0.732, 5.058], [10.885, 9.596, 3.991], [2.046, 4.528, 0.066], [9.811, 7.337, 6.291], [1.451, 8.277, 4.321], [6.174, 2.535, 6.713], [2.533, 6.448, 7.65], [6.331, 0.752, 11.253], [9.538, 0.101, 3.26], [6.089, 8.448, 8.188], [6.029, 7.795, 3.669], [1.982, 2.653, 7.513], [7.368, 3.293, 4.335], [3.596, 10.609, 1.306], [4.759, 8.094, 0.83], [8.5, 4.207, 1.921], [2.032, 1.63, 5.062], [3.524, 4.852, 9.43], [10.656, 0.992, 10.178], [1.399, 6.55, 1.588], [4.72, 9.967, 9.991], [7.747, 1.761, 2.271], [8.757, 2.247, 6.348], [10.223, 2.997, 8.521], [6.602, 7.428, 6.001], [2.446, 2.544, 10.127], [9.981, 3.417, 11.2], [1.249, 0.197, 0.749], [4.476, 0.661, 4.244], [4.526, 3.625, 11.513], [9.319, 0.375, 0.701], [8.223, 2.061, 9.972], [4.925, 0.202, 6.703], [0.631, 9.147, 1.722], [1.626, 4.216, 5.439], [3.739, 3.328, 4.151], [1.723, 10.768, 3.255], [10.833, 7.476, 0.345], [1.771, 4.28, 2.777], [7.354, 7.878, 1.473], [10.823, 10.057, 11.015]], "Si": [[5.134, 4.62, 1.075], [0.817, 9.422, 3.326], [9.79, 11.318, 10.877], [2.982, 7.684, 4.257], [6.949, 8.763, 2.761], [6.536, 7.01, 7.558], [2.284, 11.548, 1.917], [5.597, 8.334, 5.151], [6.195, 7.378, 0.438], [3.167, 3.891, 10.653], [11.329, 6.498, 1.579], [5.511, 1.363, 7.659], [3.293, 1.745, 4.012], [9.238, 1.166, 2.085], [9.966, 3.157, 6.915], [7.331, 2.241, 5.589], [7.379, 3.285, 2.697], [9.512, 6.182, 7.374], [9.92, 3.761, 1.22], [5.551, 11.523, 5.24], [2.259, 5.188, 1.518], [2.584, 4.507, 4.169], [9.558, 10.065, 3.16], [2.681, 1.783, 8.684], [9.781, 2.426, 9.951], [10.901, 9.041, 0.735], [5.291, 8.553, 9.604], [7.32, 0.705, 10.009], [1.328, 2.73, 6.05], [3.835, 6.195, 8.572], [4.397, 9.263, 1.877]], "Zn": [[4.932, 11.174, 11.339], [10.333, 7.24, 4.627], [1.181, 0.399, 10.519], [0.818, 6.32, 8.095]]}}, "run_times": ["melt and quench on the learned potential PET-MAD-S 1.6 (with VASP's single points, to correct its pressure), 6 runs (99 to 101 atoms): 4,274 to 8,069 s each on 4 vCPUs (AMD EPYC, Intel Xeon).", "r²SCAN+rVV10 relaxation in VASP, 6 runs (99 to 101 atoms): 406 to 1,945 s each on 16 vCPUs (AMD EPYC, Intel Xeon).", "r²SCAN response to a field in VASP, 3 runs (99 to 101 atoms): 728 to 1,849 s each on 16 vCPUs (AMD EPYC, Intel Xeon).", "r²SCAN+rVV10 force constants in VASP, 3 runs (99 to 101 atoms): 1,270 to 1,451 s each on 16 vCPUs (AMD EPYC, Intel Xeon).", "r²SCAN+rVV10 elastic constants in VASP, 5 runs (99 to 101 atoms): 1,558 to 3,225 s each on 16 vCPUs (AMD EPYC, Intel Xeon).", "HSE06 levels in VASP, 3 runs (99 to 101 atoms): 176 to 224 s each on 16 vCPUs (AMD EPYC).", "r²SCAN optical spectrum in VASP, 3 runs (99 to 101 atoms): 376 to 654 s each on 16 vCPUs (AMD EPYC, Intel Xeon).", "r²SCAN response to a field in VASP (again, by damped steps, as the Born charges had missed their sum rule) (101 atoms): 3,286 s on 16 vCPUs (AMD EPYC)."]}